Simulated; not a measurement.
{"formula": "Pd7Cu2Au3", "space_group": "Fmmm", "property": "relaxed structure and formation energy", "method": {"name": "r²SCAN", "program": "dft", "known_error": "On alloys and other crystals with few anions or none in our tests, it missed measured formation enthalpies by 0.05 eV per atom and volumes by 1.5% on average. Its competing phases and elements may have used any of our builds. Put on one zero, their energies agreed within 0.13 meV per atom in nine of ten, but about one magnetic run in fifty ended in another state."}, "notes": ["A learned potential took the relaxation's first steps, and DFT finished it. No distortion of lower symmetry was looked for, except any that an order of spins or orbitals brings, so the crystal may be unstable against one.", "The values with spin–orbit coupling rest on a further run, with no atom moved. All the others leave it out.", "The hull is built from a list of measured and predicted phases of these elements, in the same method. Most of those were relaxed by a learned potential and then loosely by DFT, which in a few left the potential's cell as it was.", "In our tests the cohesive energies of 22 transition metals missed by 0.4 eV per atom on average, and a compound carries its elements' errors in proportion.", "The states at the Fermi level are averaged over about 0.1 eV.", "A label such as Pd1 counts that element's sites, in the structure's order.", "The formation energy is relative to fcc Pd (ferromagnetic in r²SCAN, unlike the real metal; the moments lower that metal by about 10 meV per Pd atom), fcc Cu and fcc Au.", "Our list of phases has no other structure of this formula, so none was compared."], "values": {"formation_energy_eV_per_atom": -0.086, "energy_above_hull_meV_per_atom": 11, "cohesive_energy_eV_per_atom": 3.98, "band_gap_eV": 0.0, "states_at_fermi_level_per_eV_per_atom": 0.63, "unenhanced_sommerfeld_coefficient_mJ_per_K2_per_mol_of_atoms": 1.47, "density_g_per_cm3": 13.45, "volume_Å3_per_atom": 15.05, "magnetic_order": "none", "formation_energy_with_spin_orbit_eV_per_atom": -0.093, "band_gap_with_spin_orbit_eV": 0.0, "states_at_fermi_level_with_spin_orbit_per_eV_per_atom": 0.64, "dimensions_of_bonding": 3, "is_polar": false, "nearest_neighbours_Å": {"Cu–Au": 2.71, "Pd–Pd": 2.72, "Pd–Au": 2.75}, "neighbours": {"Pd1": "4 Au (2 at 2.75 and 2 at 2.79 Å) and 8 Pd at 2.80 Å [cuboctahedron]", "Pd2": "4 Pd (2 at 2.72 and 2 at 2.75 Å), 4 Au at 2.76 Å and 4 Cu at 2.79 Å [cuboctahedron]", "Pd3": "6 Pd at 2.72 to 2.81 Å, 2 Cu at 2.77 Å and 4 Au (2 at 2.79 and 2 at 2.80 Å) [cuboctahedron]", "Cu": "4 Au (1 at 2.71, 1 at 2.74 and 2 at 2.75 Å) and 8 Pd (4 at 2.77 and 4 at 2.79 Å) [cuboctahedron]", "Au1": "2 Cu at 2.74 Å and 10 Pd (2 at 2.75 and 8 at 2.80 Å) [cuboctahedron]", "Au2": "3 Cu (1 at 2.71 and 2 at 2.75 Å) and 9 Pd (4 at 2.76 and 5 at 2.79 Å) [cuboctahedron]"}, "shortest_distances_of_other_pairs_Å": {"Au–Au": 3.82, "Cu–Cu": 3.89}, "lowest_mixture_of_other_formulas": [{"formula": "PdAu", "space_group": "I4_1/amd", "share_of_atoms": 0.333, "formation_energy_eV_per_atom": -0.111, "structure_is_from": "our own calculations"}, {"formula": "Pd3Au", "space_group": "Pm-3m", "share_of_atoms": 0.333, "formation_energy_eV_per_atom": -0.055, "structure_is_from": "the Materials Project"}, {"formula": "PdCu", "space_group": "Pm-3m", "share_of_atoms": 0.333, "formation_energy_eV_per_atom": -0.124, "structure_is_from": "the Materials Project"}], "energy_above_that_mixture_meV_per_atom": 11}, "structure": {"cell": {"a": 5.494, "b": 7.981, "c": 16.474}, "sites": [["Pd", "4a", 0, 0, 0], ["Pd", "8f", 0.25, 0.25, 0.25], ["Pd", "16j", 0.25, 0.25, 0.0852], ["Cu", "8i", 0, 0, 0.3338], ["Au", "4b", 0, 0, 0.5], ["Au", "8i", 0, 0, 0.1695]], "relaxed_in": "r²SCAN", "before_relaxation": {"source": "a calculated one from the Alexandria database", "space_group": "Fmmm", "cell": {"a": 5.579, "b": 8.05, "c": 16.669}, "sites": [["Pd", "4a", 0, 0, 0], ["Pd", "8f", 0.25, 0.25, 0.25], ["Pd", "16j", 0.25, 0.25, 0.085], ["Cu", "8i", 0, 0, 0.3336], ["Au", "4b", 0, 0, 0.5], ["Au", "8i", 0, 0, 0.1692]]}}, "notes_on_the_results": {"notes": ["The relaxed crystal is itself among the listed phases, one from Alexandria.", "No lower state came from starting with parallel or opposed spins."]}, "run_times": {"relaxation_and_ground_state": ["The learned potential PET-MAD, first guess at the structure, which DFT may not use (12 atoms): 13 s on 4 vCPUs (AMD EPYC).", "r²SCAN single point, 11 runs (12 atoms): from 12 s (48 k-points, spin-polarised) to 39 s (189 k-points, spin-polarised, light settings) on 4 vCPUs (AMD EPYC), summing to 4.5 min.", "r²SCAN relaxation (12 atoms, 240 k-points, 6 steps): 15 s on 16 vCPUs (AMD EPYC).", "r²SCAN single point with band energies (12 atoms, 256 k-points, bands at 206 k-points): 10 s on 16 vCPUs (AMD EPYC).", "r²SCAN single point with density of states (12 atoms, 96 k-points, 768-point k-mesh for the density of states): 10 s on 16 vCPUs (AMD EPYC).", "r²SCAN+SOC single point with density of states (12 atoms, 96 k-points, 768-point k-mesh for the density of states): 32 s on 16 vCPUs (AMD EPYC).", "Together these used 37 vCPU-minutes."]}}